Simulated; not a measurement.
{"formula": "TmPtAl", "space_group": "Pnma", "property": "Bader charges", "method": {"name": "r²SCAN, with Bader's analysis of the density", "program": "our DFT code", "known_error": "In our tests on ten compounds of lanthanides with 4f in the core, our DFT code's charge on the lanthanide was 0.03 to 0.08 e higher than VASP's, and no other element's differed by more."}, "notes": ["A Bader charge is not an oxidation state: in a salt it's usually smaller, and in an alloy it also counts how the atoms share the space.", "Our own script averages the atoms' charges, and gives any maximum of the density on a bond between two like atoms of a non-metal or metalloid to those atoms.", "Electrons between the atoms, as in an electride, count as an atom's unless the density has a maximum there.", "The values leave out spin–orbit coupling.", "The remaining notes are on the crystal's structure and ground state.", "Tm is calculated as trivalent, with its 4f electrons held in the core, so their moment and levels are left out. Its PAW file is pslibrary's, regenerated with an added f projector that was set by agreement with VASP.", "The ground state's values with spin–orbit coupling are our DFT code's without it, plus the changes that VASP finds in r²SCAN, since our DFT code can't add it with our PAW files that hold 4f electrons in the core."], "caution": "The crystal's structure or ground state is in some doubt; see the notes after the results.", "values": {"mean_charges_e": {"Tm": 1.63, "Pt": -3.21, "Al": 1.57}, "mean_basin_volumes_Å3": {"Tm": 15.1, "Pt": 33.0, "Al": 8.7}}, "structure": {"cell": {"a": 6.77, "b": 4.366, "c": 7.681}, "sites": [["Tm", "4c", 0.0292, 0.25, 0.1808], ["Pt", "4c", 0.2688, 0.25, 0.8817], ["Al", "4c", 0.1435, 0.25, 0.5626]], "relaxed_in": "r²SCAN", "starting_structure": "a calculated one from the Materials Project"}, "ground_state": {"method": "r²SCAN", "program": "our DFT code", "energy_above_hull_meV_per_atom": 0, "magnetic_order_without_4f_moments": "none"}, "notes_on_the_results": {"notes": ["The remaining notes are on the crystal's structure and ground state.", "Learned potentials relaxed some other structures of this formula and put them higher, and DFT didn't calculate them, so one may still be lower."]}, "run_times": {"this_property": ["Our DFT code, r²SCAN single point with Bader charges (12 atoms, 400 k-points): 19 s on 16 vCPUs (AMD EPYC)."]}}